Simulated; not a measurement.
{"material": "amorphous Al₇₆Si₂₄ oxynitride with 37% N", "family": "silicate glasses and oxynitrides", "design": {"base": "Al", "second": "Si", "second_percent": 24, "third": null, "third_percent": 0, "fourth": null, "fourth_percent": 0, "nitrogen": 37}, "nominal_atomic_percent": {"Al": 32.11, "N": 21.37, "O": 36.39, "Si": 10.14}, "method": "One cell of this glass, which learned potentials quenched from the melt and DFT then relaxed. One cell's values scatter about the glass's. Springs kept the hot anions from pairing. So fast a quench leaves more disorder than a real glass has, and the composition may really crystallise or unmix. VASP then calculated the cells in r²SCAN+rVV10 at one k-point, without spin. A cell counts as relaxed if no force is over 0.15 eV/Å. A learned potential proposes how the ions follow a strain or a field, and directions in which it slides are pinned. That can leave one cell's modulus a fifth too high. The moduli are Voigt's averages, an upper bound. Neighbours are counted within 1.32 times the cation's usual distance to its three nearest anions, and their means are over the cations. The mean bond length averages each kind of bond's median. The formation energy is from the elements' crystals and molecules, whose runs had their own cutoff and k-meshes, with no correction. The electrons' responses are plain r²SCAN's. The spectrum is of independent electrons on a finer mesh, with the empty bands raised by HSE06's shift. Tauc's line is fitted where α is 30,000 to 200,000 per cm, and no gap is given where it ends well below the cells' lowest transitions. The index is at 633 nm, from ε∞ in a finite field, with that spectrum's dispersion.", "check_against_measurements": {"summary": "Against measurements on dense films and bulk glasses of oxides and oxynitrides, this method's mean error, and its root-mean-square error in a change, were: density 1% low and 5% (45 cases); Young's modulus 18% low and 21% (29 cases); index 1% high and 3% (34 cases); dielectric constant κ 3% low and 37% (76 cases); Tauc gap 13% low and 23% (31 cases, and 1 with no value). Over amorphous materials of all sorts, they were 1% high and 2% for 50 bond lengths, and 1% high and 13% for 53 coordination numbers. No formation energy or thermal conductivity was compared.", "properties": {"density": {"bar": "met", "least_change_taken_as_resolved": "12%"}, "Young's modulus": {"bar": "missed, with an error in a change of 21% (23% among films), against a bar of 11% and 64% for predicting no change", "least_change_taken_as_resolved": "26%"}, "refractive index": {"bar": "missed, with an error in a change of 4.1% among films, against a bar of 3.5% and 19% for predicting no change", "least_change_taken_as_resolved": "7%"}, "dielectric constant κ": {"bar": "missed, with an error in a change of 37% (45% among films), against a bar of 15% and 90% for predicting no change", "least_change_taken_as_resolved": "57%"}, "Tauc gap": {"bar": "missed, with an error in a change of 23%, against a bar of 9% and 39% for predicting no change", "least_change_taken_as_resolved": "26%"}, "mean bond length": {"bar": "missed, with an error in a change of 2.7% among films, against a bar of 2% and 22% for predicting no change", "least_change_taken_as_resolved": "4%"}, "mean coordination number": {"bar": "missed, with an error in a change of 13% (15% among films), against a bar of 10% and 69% for predicting no change", "least_change_taken_as_resolved": "17%"}}}, "atoms_in_the_cell": {"Al": 31, "N": 21, "O": 35, "Si": 10}, "density_g_per_cm3": 3.079, "youngs_modulus_gpa": 193.03, "mean_coordination": 4.293, "mean_bond_length_angstrom": 1.816, "formation_energy_ev_per_atom": -2.385, "static_dielectric_constant": 8.279, "refractive_index": 1.819, "tauc_gap_ev": 4.915, "bulk_modulus_gpa": 150.836, "shear_modulus_gpa": 75.009, "electronic_dielectric_constant": 3.237, "hse06_gap_between_levels_at_gamma_ev": 4.13, "failures": [], "structure_from_the_learned_potential": {"cubic_cell_side_angstrom": 10.22, "positions_angstrom": {"Al": [[7.432, 8.251, 8.149], [7.767, 1.422, 10.211], [5.751, 3.281, 7.732], [1.711, 7.951, 7.48], [1.465, 7.651, 1.508], [1.733, 4.466, 5.364], [6.53, 6.509, 3.51], [6.517, 1.492, 4.525], [4.919, 7.97, 9.219], [1.02, 0.497, 9.124], [10.16, 2.949, 1.761], [9.956, 6.62, 9.385], [8.532, 9.611, 5.12], [7.779, 1.171, 7.062], [2.766, 3.042, 8.237], [3.766, 5.478, 6.716], [9.243, 7.581, 2.882], [4.022, 4.796, 3.791], [0.936, 7.465, 4.774], [7.036, 3.843, 0.711], [9.418, 2.205, 4.284], [5.622, 8.75, 5.894], [3.446, 0.089, 0.722], [9.305, 4.971, 4.367], [1.762, 2.117, 4.175], [4.991, 0.581, 8.217], [1.094, 0.015, 2.047], [6.74, 3.894, 5.344], [6.436, 6.374, 6.658], [0.125, 1.995, 6.755], [8.719, 3.659, 8.948]], "N": [[10.145, 8.826, 1.526], [3.04, 4.239, 9.59], [6.354, 5.479, 1.227], [8.751, 3.028, 0.466], [7.281, 10.147, 3.867], [2.703, 9.052, 2.057], [1.342, 6.604, 0.016], [5.614, 7.8, 7.541], [9.212, 0.906, 5.787], [4.778, 7.071, 2.724], [0.336, 5.814, 5.487], [2.037, 8.485, 5.799], [4.059, 6.739, 0.018], [4.421, 9.127, 4.508], [0.432, 1.445, 2.951], [3.772, 1.951, 1.161], [5.256, 9.963, 1.946], [7.423, 7.897, 2.189], [5.494, 4.835, 6.787], [0.569, 3.013, 5.359], [6.402, 2.201, 6.318]], "O": [[2.527, 0.872, 5.06], [3.188, 5.758, 5.065], [0.844, 6.962, 3.037], [7.696, 2.788, 4.192], [6.893, 3.735, 9.068], [9.524, 0.553, 9.695], [3.856, 4.677, 1.909], [6.448, 7.289, 5.125], [8.946, 2.357, 7.839], [1.395, 1.881, 8.077], [2.873, 6.533, 7.924], [9.669, 3.824, 3.157], [1.469, 3.505, 1.275], [6.821, 0.796, 8.702], [4.361, 10.04, 6.751], [4.371, 2.237, 8.284], [9.567, 8.364, 4.491], [7.818, 10.139, 1.009], [6.42, 2.173, 1.127], [7.407, 9.453, 6.641], [8.054, 6.773, 7.302], [8.258, 4.809, 5.885], [8.722, 6.201, 0.375], [2.734, 3.586, 4.026], [8.341, 6.108, 3.487], [2.659, 4.082, 6.861], [4.353, 9.699, 9.489], [0.181, 7.099, 7.664], [5.184, 2.041, 3.539], [9.622, 4.997, 8.3], [8.914, 8.388, 9.268], [1.623, 9.261, 8.551], [5.804, 4.841, 4.062], [6.614, 7.782, 9.846], [1.732, 0.597, 0.465]], "Si": [[5.144, 1.551, 2.025], [6.905, 9.519, 2.347], [7.312, 6.848, 0.804], [9.457, 5.898, 6.867], [4.209, 8.705, 2.905], [3.188, 9.71, 5.513], [4.732, 6.049, 1.379], [3.006, 3.481, 0.927], [9.165, 9.393, 0.298], [2.726, 5.945, 9.535]]}}, "structure_relaxed_by_dft": {"cubic_cell_side_angstrom": 10.206, "positions_angstrom": {"Al": [[7.41, 8.241, 8.141], [7.762, 1.42, 10.188], [5.741, 3.272, 7.725], [1.718, 7.945, 7.471], [1.467, 7.629, 1.507], [1.728, 4.46, 5.347], [6.524, 6.501, 3.501], [6.504, 1.497, 4.523], [4.903, 7.95, 9.202], [1.022, 0.512, 9.115], [10.148, 2.942, 1.752], [9.936, 6.624, 9.362], [8.519, 9.6, 5.116], [7.767, 1.165, 7.054], [2.765, 3.037, 8.216], [3.76, 5.479, 6.701], [9.232, 7.567, 2.874], [4.02, 4.756, 3.788], [0.93, 7.457, 4.766], [7.044, 3.84, 0.721], [9.398, 2.196, 4.275], [5.61, 8.734, 5.892], [3.45, 0.082, 0.728], [9.284, 4.953, 4.355], [1.746, 2.11, 4.174], [4.982, 0.572, 8.215], [1.094, 0.01, 2.046], [6.72, 3.895, 5.344], [6.441, 6.358, 6.639], [0.116, 2.002, 6.747], [8.711, 3.657, 8.941]], "N": [[10.131, 8.805, 1.527], [3.043, 4.231, 9.575], [6.351, 5.47, 1.234], [8.749, 3.02, 0.466], [7.28, 10.15, 3.858], [2.698, 9.039, 2.059], [1.335, 6.601, 0.008], [5.606, 7.775, 7.53], [9.2, 0.907, 5.784], [4.779, 7.071, 2.715], [0.332, 5.804, 5.475], [2.044, 8.46, 5.782], [4.056, 6.717, 0.016], [4.423, 9.123, 4.506], [0.419, 1.437, 2.945], [3.772, 1.947, 1.154], [5.243, 9.956, 1.948], [7.414, 7.893, 2.188], [5.488, 4.823, 6.772], [0.557, 3.017, 5.348], [6.393, 2.206, 6.308]], "O": [[2.518, 0.866, 5.053], [3.186, 5.74, 5.045], [0.846, 6.947, 3.033], [7.687, 2.794, 4.191], [6.881, 3.725, 9.064], [9.515, 0.552, 9.686], [3.854, 4.669, 1.912], [6.444, 7.283, 5.113], [8.928, 2.351, 7.836], [1.389, 1.892, 8.067], [2.871, 6.528, 7.914], [9.66, 3.817, 3.144], [1.475, 3.504, 1.288], [6.804, 0.795, 8.695], [4.351, 10.017, 6.75], [4.361, 2.226, 8.269], [9.548, 8.352, 4.482], [7.808, 10.126, 1.006], [6.423, 2.173, 1.133], [7.388, 9.447, 6.634], [8.048, 6.768, 7.301], [8.236, 4.82, 5.877], [8.712, 6.197, 0.37], [2.728, 3.566, 4.016], [8.33, 6.099, 3.475], [2.649, 4.088, 6.853], [4.346, 9.675, 9.479], [0.188, 7.095, 7.647], [5.174, 2.047, 3.539], [9.61, 4.993, 8.29], [8.898, 8.375, 9.25], [1.613, 9.265, 8.523], [5.797, 4.834, 4.055], [6.599, 7.771, 9.836], [1.734, 0.596, 0.469]], "Si": [[5.14, 1.557, 2.022], [6.897, 9.517, 2.346], [7.302, 6.838, 0.806], [9.446, 5.892, 6.85], [4.203, 8.694, 2.905], [3.185, 9.693, 5.509], [4.73, 6.039, 1.381], [3.009, 3.474, 0.923], [9.156, 9.377, 0.296], [2.716, 5.934, 9.526]]}}, "run_times": ["melt and quench on the learned potential PET-MAD-S 1.6 (with VASP's single points, to correct its pressure), 6 runs (97 to 104 atoms): 6,340 to 9,197 s each on 4 vCPUs (AMD EPYC).", "r²SCAN+rVV10 relaxation in VASP, 6 runs (97 to 104 atoms): 291 to 444 s each on 16 vCPUs (AMD EPYC).", "r²SCAN response to a field in VASP, 4 runs (97 to 102 atoms): 671 to 1,123 s each on 16 vCPUs (AMD EPYC).", "r²SCAN+rVV10 force constants in VASP, 4 runs (97 to 102 atoms): 355 to 1,195 s each on 16 vCPUs (AMD EPYC, Intel Xeon).", "r²SCAN+rVV10 elastic constants in VASP, 6 runs (97 to 104 atoms): 546 to 845 s each on 16 vCPUs (AMD EPYC).", "HSE06 levels in VASP, 4 runs (97 to 102 atoms): 74 to 148 s each on 16 vCPUs (AMD EPYC).", "r²SCAN optical spectrum in VASP, 4 runs (97 to 102 atoms): 403 to 548 s each on 16 vCPUs (AMD EPYC)."]}